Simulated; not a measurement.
{"fragment": "Ru(acac)3", "formula": "RuC15H21O6", "abbreviations": {"acac": "acetylacetonate, C5H7O2"}, "face": "Ru(10-15)", "about": "Part of a network of reactions for the thermal atomic layer deposition of Ru on itself. The slab was cut from the crystal at rev-vdW-DF2's lattice (a = 2.711, c = 4.276 Å), and is 7.2 Å thick, with its lowest 50% of atoms held. It has narrow (0001) terraces, between steps of both close-packed sorts. In rev-vdW-DF2's tests of this slab with Cl, CO and an adatom, a finer k-mesh than the energies' moved an energy of adsorption by up to 0.01 eV (0.6%), a wider cell (where the site was the same) by 0.01 eV (0.6%), and more held layers by 0.13 eV (7.0%), where the percentages are of those energies' mean size.", "method": "Plane-wave PAW DFT. rev-vdW-DF2 made the structures and vibrations, from starts that learned potentials proposed, and r²SCAN+rVV10, optB88-vdW and RPBE are single points on those structures. optB88-vdW is close kin to rev-vdW-DF2, so their agreement shows little, and RPBE has no dispersion, so it binds large fragments too weakly. A star marks what is adsorbed. Each fragment is alone in its cell on a clean face, where a film that grows is crowded and rough. Energies are electronic, with no zero-point energy unless they say so. The slab is Ru100, with its lowest 50 atoms held, in a cell of 1.69 nm² by 27.5 Å, with a dipole correction. Its k-mesh is 2×2 shifted for structures and 2×2 shifted for energies, which are extrapolated from a Gaussian smearing of 0.2 eV. Each energy had a search for lower electronic states. rev-vdW-DF2's also tested for a magnet, and the other methods have spin only where it found one. Free molecules and solids were relaxed in rev-vdW-DF2 too, in cells and meshes of their own, and each method has one cutoff for them and the slab. Atoms count as bonded within 1.22 times the sum of their covalent radii plus 0.1 Å, and hollows of different stacking aren't told apart. Wavenumbers are with the slab held still, so by the reduced mass the stretch of a bond to one of its atoms is too low, by up to about half where that atom is much the lighter.", "search": "The learned potential PET-MAD relaxed 112 starts, which were made by bringing the free molecule down onto the face, and as that could put its centre on the slab, 48 more that were docked. It then tried 96 changes to the lowest. Another learned potential relaxed 144 more starts. DFT relaxed 5 of the proposed structures. Its state came from none of those searches' starts, but from a second search or a saddle's descent.", "known_errors": ["Against 9 binding energies of H, O and small molecules on Ru, Rh and Ir, derived from measurements, the mean absolute error was 0.33 eV (29% of the mean size) in rev-vdW-DF2, 0.49 (43%) in r²SCAN+rVV10, 0.33 (29%) in optB88-vdW and 0.29 (25%) in RPBE. In rev-vdW-DF2, all of them were too strong. RPBE's error is mostly that of NH₃ and two alkanes, which it binds too weakly or not at all. In rev-vdW-DF2, 7 differences between them of over 0.2 eV (0.61 on average) were 25% off, and 100% had the right sign. So rev-vdW-DF2 missed our pass mark (0.2 eV and 25%, with differences under 50% off and 85% right in sign). Trends between faces are barely tested. No measured case had a halogen, a precursor or a large ligand, or was on Mo or a compound.", "In all 26 whole reactions that were checked against tabulated enthalpies (of metal halides, carbonyls and RuO₄), all four methods put the way from the gaseous precursor to the film too far uphill, by a mean 1.6 to 1.9 eV a molecule (47% to 57% of the mean size). Their spread doesn't show this error, and how it's shared among the steps is unknown.", "A random 75 early fragments were searched again, about three times as hard and from another seed. In rev-vdW-DF2 that found a state over 0.1 eV lower (3% of a mean formation energy) in 6 of them, by at most 0.8 eV. The larger ones among them had had about 50 to 65 starts on PET-MAD, where later ones have 112."], "adsorption_energy_eV": {"reaction": "Ru(acac)3(g) → Ru(acac)3*", "unpaired_electrons_in_the_gas": 1, "rev-vdW-DF2": -5.6, "r²SCAN+rVV10": -6.42, "optB88-vdW": -5.63, "RPBE": -1.45, "range": "4.97 eV, 104% of their mean size (0.82 eV without RPBE)", "signs": "agree"}, "formation_energy_eV": {"reaction": "Ru(solid) + 15 CH4(g) + 6 H2O(g) → Ru(acac)3* + 25.5 H2(g)", "rev-vdW-DF2": 11.47, "r²SCAN+rVV10": 12.49, "optB88-vdW": 10.79, "RPBE": 18.52, "range": "7.73 eV, 58% of their mean size (1.70 eV without RPBE)", "signs": "agree"}, "desorption": {"about": "Whole, by detailed balance with an ideal gas, assuming that every collision sticks with no barrier, on 15 sites a nm². It may react sooner. The adsorbate's atoms vibrate harmonically on a rigid slab, with imaginary modes and those under 50 cm⁻¹ raised to that, which understates the entropy of what is loosely bound.", "°C": [200, 300, 400], "rev-vdW-DF2_zero_point_change_on_adsorbing_eV": -0.08, "free_energy_of_adsorption_at_10_Pa_eV": {"rev-vdW-DF2": [-3.86, -3.48, -3.1], "r²SCAN+rVV10": [-4.68, -4.31, -3.93], "optB88-vdW": [-3.89, -3.51, -3.13], "RPBE": [0.29, 0.67, 1.05]}, "log10_rate_constant_per_s": {"rev-vdW-DF2": [-37.5, -27.0, -19.7], "r²SCAN+rVV10": [-46.3, -34.3, -25.9], "optB88-vdW": [-37.8, -27.3, -19.9], "RPBE": [6.7, 9.5, 11.4], "range": [53.0, 43.8, 37.3], "range_without_RPBE": [8.8, 7.3, 6.2]}}, "in_rev-vdW-DF2": {"bonded": "Ru to 2 Ru; O to 1 Ru (×4); C to 1 Ru (×3); C to 2 Ru", "bonds_to_the_slab_Å": {"Ru1–Ru(s)": [2.58, 2.97], "O15–Ru(s)": [2.11], "O21–Ru(s)": [2.17], "C22–Ru(s)": [2.22], "C24–Ru(s)": [2.3, 2.5], "O29–Ru(s)": [1.98], "C34–Ru(s)": [2.25], "O35–Ru(s)": [2.06], "C36–Ru(s)": [2.24]}, "own_bonds_Å": {"C2–C6": 1.51, "Ru1–O7": 2.07, "C6–O7": 1.28, "C6–C8": 1.41, "C8–C10": 1.4, "C10–C11": 1.49, "Ru1–O15": 2.11, "C10–O15": 1.31, "C16–C20": 1.5, "Ru1–O21": 2.12, "C20–O21": 1.31, "C20–C22": 1.42, "C22–C24": 1.46, "C24–C25": 1.52, "C24–O29": 1.35, "C30–C34": 1.51, "Ru1–O35": 2.05, "C34–O35": 1.39, "C34–C36": 1.44, "C36–C38": 1.43, "C38–C39": 1.5, "Ru1–O43": 2.04, "C38–O43": 1.29}, "bader_charge_e": -1.21, "bader_charges_e": {"Ru1": 1.11, "C2": 0.02, "C6": 0.76, "O7": -1.07, "C8": -0.04, "C10": 0.66, "C11": 0.01, "O15": -1.11, "C16": -0.01, "C20": 0.66, "O21": -1.09, "C22": -0.13, "C24": 0.51, "C25": 0.02, "O29": -1.0, "C30": 0.04, "C34": 0.41, "O35": -0.99, "C36": -0.13, "C38": 0.73, "C39": -0.0, "O43": -1.07}, "work_function_eV": {"clean": 4.87, "with_it": 3.61}, "d_band_centre_of_the_bonded_atoms_when_clean_eV": -1.4, "largest_move_of_a_slab_atom_Å": 0.13, "wavenumbers_cm-1": "34 42 53 63 67 83 87 94 102 113 117 126 133 145 157 166 171 176 189 198 214 219 223 227 239 243 261 268 275 279 287 299 316 323 339 367 388 396 412 418 436 451 468 507 521 524 558 588 590 593 617 631 658 666 775 785 786 838 843 883 892 919 937 955 966 983 988 989 995 999 1001 1006 1007 1009 1010 1104 1117 1187 1199 1201 1243 1253 1258 1323 1328 1336 1339 1343 1345 1348 1358 1369 1392 1397 1403 1405 1407 1413 1416 1418 1420 1422 1423 1425 1441 1443 1479 1524 2814 2867 2899 2904 2915 2935 2941 2949 2970 2981 2984 3006 3020 3026 3027 3034 3042 3048 3048 3057 3108", "poses_and_their_eV_above_it_on_the_structures_mesh": [["Ru to 2 Ru; O to 1 Ru (×4); C to 1 Ru (×3); C to 2 Ru", 0.0], ["Ru to 2 Ru; O to 1 Ru (×4); C to 1 Ru (×4); H to 1 Ru (×2)", 0.11], ["Ru to 3 Ru; O to 1 Ru (×4); C to 1 Ru (×5); O to 2 Ru", 0.29], ["Ru to 3 Ru; O to 1 Ru (×3); C to 1 Ru (×5)", 0.46], ["Ru to 2 Ru; O to 1 Ru (×5); C to 1 Ru (×5)", 0.64]], "structure_Å": "Ru1 0.00 0.00 1.43; C2 0.04 -0.10 5.78; H3 0.17 0.67 6.55; H4 0.85 -0.84 5.86; H5 -0.91 -0.64 5.94; C6 0.05 0.48 4.39; O7 -0.23 -0.36 3.46; C8 0.35 1.85 4.21; H9 0.56 2.42 5.12; C10 0.44 2.57 3.02; C11 0.82 4.01 3.02; H12 1.74 4.15 2.42; H13 0.97 4.40 4.03; H14 0.03 4.61 2.51; O15 0.20 2.06 1.84; C16 -2.82 1.84 2.37; H17 -2.28 2.43 1.61; H18 -3.75 2.36 2.63; H19 -2.18 1.79 3.27; C20 -3.09 0.45 1.88; O21 -2.11 -0.22 1.32; C22 -4.36 -0.13 2.13; H23 -5.05 0.51 2.69; C24 -4.73 -1.53 2.00; C25 -6.06 -1.95 2.61; H26 -6.83 -1.17 2.48; H27 -6.42 -2.87 2.14; H28 -5.92 -2.13 3.69; O29 -3.80 -2.51 1.96; C30 4.08 -0.66 2.72; H31 3.81 -0.43 3.77; H32 4.58 0.22 2.29; H33 4.78 -1.50 2.70; C34 2.83 -0.99 1.94; O35 2.00 0.12 1.85; C36 2.28 -2.31 1.98; H37 2.92 -3.06 2.48; C38 0.93 -2.75 1.80; C39 0.60 -4.15 2.23; H40 0.18 -4.11 3.25; H41 1.48 -4.80 2.22; H42 -0.19 -4.58 1.59; O43 -0.07 -2.04 1.40; Ru(s) -0.05 -0.68 -1.46; Ru(s) 1.96 0.38 -0.20; Ru(s) 0.62 2.74 -0.12; Ru(s) -2.66 -0.57 -0.75; Ru(s) -5.20 -0.35 0.08; Ru(s) -3.93 -2.83 0.02; Ru(s) 3.19 -1.99 -0.04"}, "run_times": ["a search for a fragment's poses with the learned potential PET-MAD (143 atoms): 3,993 s on 16 vCPUs (Intel Xeon).", "relaxations with a learned potential, and not DFT (143 atoms): 85 s on one shared H100.", "rev-vdW-DF2 relaxation of a slab, 6 runs (100 to 143 atoms): 60 to 1,784 s each on 16 vCPUs (AMD EPYC, Intel Xeon).", "rev-vdW-DF2 single point on a slab, with a search for lower electronic states, 3 runs (100 to 143 atoms): 54 to 2,601 s each on 16 vCPUs (AMD EPYC, Intel Xeon).", "r²SCAN+rVV10 single point on a slab, with a search for lower electronic states, 2 runs (100 to 143 atoms): 415 to 431 s each on 16 vCPUs (AMD EPYC).", "optB88-vdW single point on a slab, with a search for lower electronic states, 2 runs (100 to 143 atoms): 97 to 223 s each on 16 vCPUs (AMD EPYC, Intel Xeon).", "RPBE single point on a slab, with a search for lower electronic states, 2 runs (100 to 143 atoms): 89 to 117 s each on 16 vCPUs (Intel Xeon).", "rev-vdW-DF2 force constants of an adsorbate by finite differences in the DFT code, 8 runs (143 atoms): 1,642 to 5,579 s each on 16 vCPUs (AMD EPYC, Intel Xeon)."]}